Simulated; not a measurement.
{"material": "amorphous Sc₂O₃", "defect": "P in place of Sc", "method": "These results are calculated by density functional theory, in the hybrid HSE06 unless a key names another functional. The film is modelled by 6 periodic cells, with no surface, which were chosen from 11 for a low energy and a wide gap. First the learned potential PET-MAD-S 1.6 quenched them from the melt at about 300 K/ps, with springs to keep hot anions from pairing. r²SCAN then aged each by keeping whichever of over 100 local disturbances lowered it, and r²SCAN+rVV10 relaxed it to zero stress. Plain r²SCAN then relaxed its atoms once more. Each site is a random Sc atom of a cell. The film only relaxes about the defect, and isn't melted or annealed with it, so an impurity that was there during growth may be bonded otherwise. Our plane-wave PAW DFT code relaxed each charge at fixed volume and spin, first in r²SCAN (500 eV) from distorted starts and from the neighbouring charges' structures, and then in HSE06 (450 eV) from the best of those, at Γ. Spin–orbit coupling and zero-point motion are left out. Charged cells have Kumagai and Oba's correction, and vertical levels that of Gake et al., both in our own code, with the film's dielectric constants from perturbation theory in r²SCAN, at Γ in one to three of its cells.", "known_error": "In our tests, mostly on vacancies, H and main-group guests in oxides and nitrides, a site's thermodynamic level in HSE06 moved by 0.05 eV in VASP at the same structures (root mean square), by 0.2 in a cell four times as large, and by 0.2 with 60% more starts, which moved a mean of six sites by 0.1. Most hardly moved, and a few by 1 eV or more. Those starts moved HSE06's vertical levels by 0.4 eV, and formation energies in both HSE06 and r²SCAN by 0.2, apart from two sites in Si₃N₄. Where we compared them, HSE06's gaps of such cells lay from about 1.5 eV under measured ones (SiO₂ and AlN) to about 1 over (Nb₂O₅), so whether a level near an edge is in a real film's gap isn't settled.", "check_against_measurements": "In HSE06, eleven vertical levels in amorphous oxides were 0.9 eV from measured absorption, photoemission and detrapping energies (root mean square), which misses our bar of 0.6, though an absorption also has the attraction that these leave out. The error in a change was 1.2 eV, against 2.1 for predicting none. HSE06's thermodynamic levels in two silicate glasses failed against redox potentials in melts: under 80% of pairs were in order, and changes were worse than predicting none. A melt compensates each charge and these cells don't, and the errors follow the defect's charge, by about 1 eV for each unit.", "definitions": "A level is the Fermi level at which two relaxed charges are equal in energy, whatever barrier lies between them. A vertical level keeps the atoms of its first charge, and has no attraction between electron and hole. Each method's edges are its own highest filled and lowest empty levels of the same cell with nothing added. They can be tail states, and they and the film's own traps can lie on the miscoordinated atoms that a fast quench leaves. U is the level at which a charge gains an electron less that at which it loses one. It is given only at sites where every carrier is on or beside the defect, and the spin on the P changes in both steps with no bond between anions made or broken, so its mean needn't be the difference of the mean levels. A carrier counts as spread if under about half of it lies in a sphere of 15 atoms' volume. So small a cell can't hold a shallow, hydrogen-like state. A state with no unpaired electron is spin-restricted. Each method has its own state of each charge, which is the lowest that it found, except that one with a spread carrier has to be 0.7 eV lower to count, and one with a carrier trapped elsewhere 0.5 eV. Charges that weren't tried can be lower, as the film itself can trap further carriers. A bond is any contact within 0.45 Å of the covalent radii's sum that no third atom bridges at over 80°. Formation energies have the Fermi level at the method's own valence edge, and exchange atoms with black P and hcp Sc. They leave out what the glass itself gained, where undoing the defect shows a gain. If the P held all the change, its formal valence would be the charge plus 3. An atom's spin or share is that in its Voronoi cell.", "charges_tried": ["+2", "+1", "0", "−1"], "site": "2 of 6", "place_angstrom": [5.76, 1.93, 8.77], "bonds_of_the_Sc_that_was_there_in_r2scan": "O at 2.08, O at 2.10, O at 2.11, O at 2.14, O at 2.16, O at 2.19 Å", "the_host_cells_atoms_by_number_of_bonds_in_r2scan": {"O": {"3": 11, "4": 45, "5": 7}, "Sc": {"5": 8, "6": 30, "7": 4}}, "structure_before_relaxing_made_from_the_r2scan_host": {"lattice_angstrom": [[10.679, -0.24, -0.028], [-0.235, 10.701, 0.098], [-0.025, 0.101, 10.913]], "positions_angstrom": {"O1": [5.92, 8.95, 7.25], "O2": [6.5, 0.96, 1.56], "O3": [4.73, 3.15, 10.09], "O4": [3.81, 9.25, 5.46], "O5": [9.81, 4.94, 9.51], "O6": [1.84, 2.61, 9.66], "O7": [7.62, 6.35, 4.8], "O8": [2.94, 4.02, 7.15], "O9": [4.9, 6.62, 2.49], "O10": [10.43, 7.69, 9.77], "O11": [0.27, 3.4, 7.5], "O12": [9.78, 7.19, 1.46], "O13": [8.66, 9.43, 6.65], "O14": [5.4, 3.87, 2.18], "O15": [4.37, 1.11, 4.86], "O16": [0.79, 4.89, 5.34], "O17": [3.0, 8.47, 8.51], "O18": [10.64, 4.6, 1.45], "O19": [6.37, 9.04, 4.39], "O20": [2.04, 5.55, 9.33], "O21": [6.69, 1.15, 6.98], "O22": [1.56, 1.5, 5.84], "O23": [7.28, 8.79, 1.49], "O24": [6.85, 0.42, 9.81], "O25": [7.48, 5.99, 2.14], "O26": [5.34, 8.42, 10.46], "O27": [2.29, 5.14, 2.94], "O28": [6.1, 3.7, 5.0], "O29": [8.24, 4.05, 6.85], "O30": [1.29, 0.36, 8.32], "O31": [7.5, 6.68, 7.44], "O32": [1.8, 9.59, 10.68], "O33": [0.9, 9.57, 5.97], "O34": [9.41, 0.89, 8.47], "O35": [2.54, 3.85, 0.85], "O36": [9.06, 3.63, 4.31], "O37": [9.48, 1.37, 5.72], "O38": [9.7, -0.19, 11.23], "O39": [3.92, 1.31, 7.78], "O40": [8.08, 3.59, 1.12], "O41": [8.03, 8.69, 9.21], "O42": [1.45, 1.08, 0.92], "O43": [2.27, 7.43, 3.95], "O44": [7.36, 2.96, 9.67], "O45": [1.53, 10.26, 3.21], "O46": [9.19, 9.48, 3.32], "O47": [4.82, 6.32, 5.17], "O48": [4.97, 6.29, 7.97], "O49": [2.33, 6.69, 6.5], "O50": [10.19, 6.74, 4.07], "O51": [10.32, 6.41, 6.93], "O52": [7.57, 6.5, 10.36], "O53": [10.01, 2.49, 10.49], "O54": [8.98, 1.26, 2.2], "O55": [6.88, 1.05, 4.25], "O56": [2.14, 6.92, 0.93], "O57": [3.67, 1.61, 2.14], "O58": [4.33, 9.41, 2.17], "O59": [0.57, 2.4, 3.29], "O60": [5.45, 3.69, 7.64], "O61": [4.99, 5.65, 10.79], "O62": [4.11, 0.42, 10.58], "O63": [3.42, 3.53, 4.47], "Sc64": [9.56, 3.13, 2.46], "Sc65": [4.39, 2.8, 6.05], "Sc66": [9.19, 6.71, 8.6], "Sc67": [9.34, 5.32, 5.41], "Sc68": [2.61, 10.26, 1.5], "Sc69": [2.02, 2.23, 7.72], "Sc70": [4.03, 4.77, 8.87], "Sc71": [5.4, 2.01, 3.08], "Sc72": [3.97, 7.75, 6.91], "Sc73": [6.36, 5.16, 6.64], "Sc74": [3.26, 2.12, 0.15], "Sc75": [9.01, 8.55, 0.05], "Sc76": [5.55, 10.08, 0.5], "Sc77": [1.72, 7.7, 9.99], "Sc78": [8.94, 5.42, 0.62], "Sc79": [-0.39, 10.89, 6.84], "Sc80": [1.17, 5.24, 7.44], "Sc81": [2.37, 3.09, 2.8], "Sc82": [7.77, 2.39, 5.55], "Sc83": [7.61, 10.4, 8.22], "Sc84": [6.18, 7.11, 0.94], "Sc85": [0.82, 4.22, 10.56], "Sc86": [7.37, 8.13, 5.98], "Sc87": [0.87, 7.71, 5.48], "Sc88": [8.61, 7.55, 3.05], "Sc89": [3.53, 5.56, 1.33], "Sc90": [5.51, 10.53, 5.68], "Sc91": [6.29, 7.58, 8.94], "Sc92": [2.85, 10.33, 9.07], "Sc93": [9.14, 3.12, 8.57], "Sc94": [0.04, 0.42, 2.34], "Sc95": [6.23, 3.95, 0.29], "Sc96": [0.89, 6.57, 2.48], "Sc97": [4.29, 8.16, 3.73], "Sc98": [7.44, 10.43, 3.02], "Sc99": [6.1, 5.31, 3.58], "Sc100": [2.54, -0.04, 4.89], "Sc101": [2.83, 5.45, 4.86], "Sc102": [0.22, 2.91, 5.29], "Sc103": [8.21, 1.5, 0.21], "Sc104": [0.36, 1.0, 10.06], "P105": [5.76, 1.93, 8.77]}}, "gap_in_hse06_ev": 5.66, "gap_in_r2scan_ev": 4.41, "levels": [{"charges": "+2/+1", "above_valence_edge_in_hse06_ev": 4.5, "below_conduction_edge_in_hse06_ev": 1.16, "above_valence_edge_in_r2scan_ev": 3.51}, {"charges": "+1/0", "above_valence_edge_in_hse06_ev": 2.25, "below_conduction_edge_in_hse06_ev": 3.41, "above_valence_edge_in_r2scan_ev": 1.7}, {"charges": "0/−1", "above_valence_edge_in_hse06_ev": 5.39, "below_conduction_edge_in_hse06_ev": 0.27, "above_valence_edge_in_r2scan_ev": 4.33}, {"charges": "+2/0", "above_valence_edge_in_hse06_ev": 3.38, "below_conduction_edge_in_hse06_ev": 2.29, "above_valence_edge_in_r2scan_ev": 2.6}], "vertical_levels": [{"from_charge": "+1", "to_charge": "+2", "above_valence_edge_in_hse06_ev": 1.07, "below_conduction_edge_in_hse06_ev": 4.59}, {"from_charge": "+1", "to_charge": "0", "above_valence_edge_in_hse06_ev": 4.56, "below_conduction_edge_in_hse06_ev": 1.1}, {"from_charge": "0", "to_charge": "+1", "above_valence_edge_in_hse06_ev": 0.81, "below_conduction_edge_in_hse06_ev": 4.86}, {"from_charge": "−1", "to_charge": "0", "above_valence_edge_in_hse06_ev": 2.73, "below_conduction_edge_in_hse06_ev": 2.93}], "u_by_charge_in_hse06_ev": {"+1": -2.25, "0": 3.14}, "states_in_hse06": [{"charge": "+2", "unpaired_electrons": 0, "lowest_of_the_charges_tried_at_fermi_levels": "below 3.38 eV", "formation_energy_in_r2scan_ev": 0.89, "correction_included_in_hse06_ev": 0.16, "bonds_of_the_added_P": "O at 1.54, O at 1.54, O at 1.54, O at 1.55 Å", "unpaired_electrons_tried_in_either_method": [0], "starts": {"HSE06": 1, "r²SCAN": 8}, "largest_force_ev_per_angstrom": 0.013, "relaxed_positions_of_atoms_that_moved_over_0.15_angstrom": {"O1": [5.86, 8.84, 7.16], "O2": [6.64, 0.9, 1.38], "O3": [4.98, 2.97, 10.23], "O5": [10.17, 4.73, 9.3], "O6": [1.94, 2.44, 9.67], "O7": [7.36, 6.07, 5.17], "O8": [3.06, 3.93, 7.39], "O9": [4.49, 6.51, 2.56], "O10": [10.18, 7.4, 9.89], "O12": [9.6, 7.12, 1.49], "O13": [8.73, 9.13, 6.85], "O14": [5.6, 3.83, 2.47], "O18": [10.77, 4.72, 1.22], "O19": [6.81, 8.99, 4.35], "O20": [2.11, 5.59, 9.51], "O21": [6.79, 0.9, 6.62], "O24": [6.23, 0.91, 9.34], "O25": [7.0, 6.15, 2.4], "O27": [2.11, 5.16, 2.91], "O28": [6.05, 3.7, 5.35], "O29": [8.34, 3.88, 6.86], "O30": [1.11, 0.35, 8.25], "O31": [7.58, 6.61, 7.69], "O32": [1.38, 9.62, 10.44], "O34": [9.19, 0.89, 8.25], "O37": [9.51, 1.25, 5.44], "O38": [9.34, -0.11, 10.99], "O39": [3.66, 1.02, 7.42], "O40": [8.3, 3.79, 1.02], "O41": [7.83, 8.77, 9.32], "O42": [1.42, 0.86, 0.97], "O43": [1.98, 7.4, 3.98], "O45": [1.75, 10.2, 3.25], "O46": [9.38, 9.51, 3.09], "O47": [4.52, 6.55, 5.12], "O48": [5.03, 6.07, 8.0], "O50": [9.96, 6.74, 4.12], "O52": [7.4, 6.4, 10.69], "O53": [10.09, 2.38, 10.41], "O54": [9.16, 1.4, 2.19], "O55": [6.93, 1.03, 4.05], "O56": [2.03, 7.34, 1.04], "O58": [4.37, 9.17, 1.98], "O59": [0.71, 2.54, 3.25], "O60": [5.68, 3.16, 7.93], "O61": [4.83, 5.73, 10.89], "O62": [3.83, 0.18, 10.62], "O63": [3.45, 3.66, 4.59], "Sc64": [9.7, 3.32, 2.41], "Sc65": [4.42, 2.64, 6.1], "Sc66": [9.2, 7.61, 8.18], "Sc68": [2.41, 9.85, 1.32], "Sc70": [3.94, 4.79, 9.06], "Sc71": [5.48, 1.91, 2.95], "Sc73": [6.63, 4.94, 6.9], "Sc74": [3.28, 1.95, 0.22], "Sc75": [8.8, 8.57, 0.18], "Sc76": [5.39, 10.18, 0.43], "Sc77": [1.56, 7.7, 9.98], "Sc78": [9.33, 5.57, 0.03], "Sc80": [1.02, 5.26, 7.56], "Sc81": [2.56, 3.18, 2.87], "Sc82": [7.78, 2.26, 5.45], "Sc83": [7.38, 10.42, 8.12], "Sc84": [5.76, 7.44, 1.26], "Sc85": [0.92, 4.03, 10.53], "Sc86": [7.22, 7.97, 6.02], "Sc88": [8.43, 7.6, 3.05], "Sc89": [3.23, 5.69, 1.23], "Sc90": [5.57, 10.43, 5.47], "Sc91": [6.29, 7.31, 9.2], "Sc92": [2.75, 10.3, 8.88], "Sc93": [9.32, 2.98, 8.47], "Sc94": [0.26, 0.54, 2.61], "Sc95": [6.53, 4.66, 0.92], "Sc96": [0.68, 6.64, 2.5], "Sc97": [3.84, 8.07, 3.71], "Sc98": [7.64, 10.47, 2.9], "Sc99": [5.8, 5.33, 3.89], "Sc101": [2.65, 5.47, 4.9], "Sc103": [8.39, 1.62, 0.35], "Sc104": [0.36, 0.79, 10.1], "P105": [6.06, 2.44, 9.24]}}, {"charge": "+1", "unpaired_electrons": 1, "carriers": "on or beside the defect", "formation_energy_in_r2scan_ev": 4.4, "correction_included_in_hse06_ev": 0.0, "bonds_of_the_added_P": "O at 1.58, O at 1.59, O at 1.67, O at 1.98 Å", "atoms_with_most_spin": [{"atom": "P105", "spin": 0.52}, {"atom": "O3", "spin": 0.15, "from_the_added_atom_angstrom": 2.0, "bonds": "P at 1.98, Sc at 2.06, Sc at 2.07, Sc at 2.19 Å"}, {"atom": "O21", "spin": 0.13, "from_the_added_atom_angstrom": 1.7, "bonds": "P at 1.67, Sc at 2.28, Sc at 2.35, Sc at 2.63 Å"}], "unpaired_electrons_tried_in_either_method": [1], "starts": {"HSE06": 2, "r²SCAN": 18}, "largest_force_ev_per_angstrom": 0.02, "relaxed_positions_of_atoms_that_moved_over_0.15_angstrom": {"O2": [6.5, 0.88, 1.7], "O3": [4.9, 3.11, 10.01], "O13": [8.55, 9.58, 6.65], "O21": [6.71, 1.49, 7.34], "O24": [7.16, 0.24, 10.1], "O32": [1.71, 9.71, 10.63], "O37": [9.45, 1.52, 5.83], "O39": [3.82, 1.21, 7.48], "O40": [8.12, 3.52, 0.96], "O44": [7.3, 2.89, 9.41], "O55": [6.87, 1.05, 4.43], "Sc93": [9.28, 3.04, 8.49], "Sc103": [8.33, 1.37, 0.27], "Sc104": [0.48, 0.91, 10.09], "P105": [6.06, 2.38, 8.58]}}, {"charge": "0", "unpaired_electrons": 0, "carriers": "on or beside the defect", "lowest_of_the_charges_tried_at_fermi_levels": "above 3.38 eV and below 5.39 eV", "formation_energy_in_r2scan_ev": 6.1, "bonds_of_the_added_P": "O at 1.62, O at 1.62, O at 1.68 Å", "unpaired_electrons_tried_in_either_method": [0, 2], "starts": {"HSE06": 2, "r²SCAN": 21}, "largest_force_ev_per_angstrom": 0.024, "relaxed_positions_of_atoms_that_moved_over_0.15_angstrom": {"O3": [4.95, 3.21, 10.14], "O5": [10.01, 4.78, 9.39], "O6": [1.97, 2.56, 9.62], "O7": [7.44, 6.17, 5.16], "O9": [4.66, 6.58, 2.5], "O10": [10.3, 7.52, 9.89], "O13": [8.82, 9.09, 6.9], "O14": [5.57, 3.9, 2.27], "O18": [10.69, 4.66, 1.3], "O19": [6.69, 9.09, 4.47], "O21": [6.84, 0.95, 6.79], "O24": [7.25, 0.24, 10.12], "O25": [7.21, 6.22, 2.49], "O28": [6.06, 3.72, 5.22], "O31": [7.58, 6.62, 7.68], "O32": [1.68, 9.7, 10.58], "O37": [9.48, 1.28, 5.58], "O38": [9.83, -0.19, 11.32], "O39": [3.72, 1.14, 7.43], "O40": [8.21, 3.79, 0.97], "O41": [7.94, 8.64, 9.34], "O43": [2.07, 7.43, 3.91], "O47": [4.58, 6.5, 5.08], "O50": [10.04, 6.73, 4.09], "O52": [7.28, 6.28, 10.66], "O56": [2.02, 7.09, 0.97], "O60": [5.55, 3.54, 7.86], "O61": [4.77, 5.72, 10.78], "Sc64": [9.56, 3.28, 2.4], "Sc66": [9.27, 7.53, 8.21], "Sc73": [6.59, 5.04, 6.82], "Sc75": [8.91, 8.64, 0.18], "Sc78": [9.21, 5.52, 0.15], "Sc83": [7.48, 10.45, 8.34], "Sc84": [6.03, 7.24, 1.16], "Sc86": [7.27, 8.05, 6.07], "Sc89": [3.35, 5.66, 1.28], "Sc91": [6.27, 7.41, 9.11], "Sc93": [9.28, 3.03, 8.51], "Sc95": [6.35, 4.3, 0.45], "Sc96": [0.74, 6.59, 2.46], "Sc97": [3.98, 8.1, 3.7], "Sc99": [5.92, 5.37, 3.75], "Sc104": [0.49, 0.89, 10.09], "P105": [5.89, 2.43, 9.0]}}, {"charge": "−1", "unpaired_electrons": 1, "carriers": "on or beside the defect", "lowest_of_the_charges_tried_at_fermi_levels": "above 5.39 eV", "formation_energy_in_r2scan_ev": 10.43, "correction_included_in_hse06_ev": 0.12, "bonds_of_the_added_P": "O at 1.62, O at 1.63, Sc at 3.03 Å", "atoms_with_most_spin": [{"atom": "P105", "spin": 0.54}], "other_minima": [{"uncorrected_energy_over_this_in_hse06_ev": -0.1, "unpaired_electrons": 1, "carriers": "some trapped elsewhere in the film"}], "unpaired_electrons_tried_in_either_method": [1], "starts": {"HSE06": 2, "r²SCAN": 26}, "largest_force_ev_per_angstrom": 0.015, "relaxed_positions_of_atoms_that_moved_over_0.15_angstrom": {"O1": [5.84, 8.82, 7.18], "O2": [6.52, 1.12, 1.58], "O3": [4.79, 3.62, 10.27], "O5": [10.02, 4.77, 9.38], "O6": [1.99, 2.59, 9.63], "O7": [7.39, 6.18, 5.13], "O9": [4.49, 6.6, 2.59], "O10": [10.32, 7.53, 9.89], "O12": [9.57, 7.12, 1.49], "O13": [8.85, 9.09, 6.9], "O14": [5.43, 4.02, 2.26], "O18": [10.65, 4.63, 1.3], "O19": [6.75, 9.09, 4.42], "O21": [6.84, 0.82, 6.68], "O23": [7.27, 8.98, 1.54], "O24": [7.38, 0.41, 10.14], "O25": [7.01, 6.39, 2.43], "O26": [5.42, 8.67, 10.41], "O27": [2.08, 5.1, 2.96], "O28": [6.03, 3.7, 5.16], "O31": [7.56, 6.65, 7.66], "O34": [9.44, 0.83, 8.33], "O38": [10.07, -0.4, 11.37], "O39": [3.74, 1.15, 7.43], "O40": [8.14, 3.85, 1.1], "O43": [1.96, 7.41, 3.93], "O44": [7.3, 3.27, 9.71], "O45": [1.73, 10.31, 3.22], "O47": [4.51, 6.49, 5.12], "O50": [9.96, 6.73, 4.1], "O52": [7.34, 6.33, 10.59], "O54": [9.08, 1.36, 2.12], "O56": [1.96, 7.02, 0.98], "O57": [3.78, 1.67, 2.06], "O58": [4.4, 9.24, 2.04], "O60": [5.6, 3.52, 7.79], "O61": [4.79, 6.1, 10.91], "Sc66": [9.24, 7.54, 8.23], "Sc68": [2.72, 10.37, 1.43], "Sc73": [6.56, 5.08, 6.78], "Sc74": [3.5, 2.24, 0.08], "Sc75": [8.88, 8.61, 0.19], "Sc76": [5.67, 10.3, 0.44], "Sc78": [9.18, 5.5, 0.15], "Sc80": [1.02, 5.27, 7.53], "Sc83": [7.51, 10.52, 8.35], "Sc84": [5.74, 7.51, 1.24], "Sc85": [0.86, 4.08, 10.52], "Sc88": [8.43, 7.67, 3.08], "Sc89": [3.32, 5.61, 1.31], "Sc90": [5.55, 10.46, 5.52], "Sc91": [6.25, 7.4, 9.17], "Sc93": [9.25, 3.0, 8.5], "Sc95": [6.27, 4.51, 0.44], "Sc96": [0.68, 6.56, 2.47], "Sc97": [3.81, 8.12, 3.69], "Sc98": [7.57, 10.55, 2.99], "Sc99": [5.83, 5.44, 3.73], "Sc101": [2.66, 5.39, 4.89], "Sc103": [8.15, 1.78, 0.34], "Sc104": [0.49, 0.89, 10.13], "P105": [6.27, 2.41, 8.78]}}]}